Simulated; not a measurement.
{"title": "Ligand exchange on a hydrogen-ended face, on Si(100)-(2×1), with one H on each dimer atom: AlHMe₂ monomer binds at Si–H and loses H as H₂", "sort": "ligand exchange on a hydrogen-ended face", "process": "Steps of this sort occur in a precursor's half-cycle of atomic layer deposition. These molecules and this surface are one of many combinations that were calculated for comparison, and need not be a working process.", "equation": "Si–H* + AlHMe₂ → Si–AlMe₂* + H₂", "notation": "A star marks what is bound to the surface. Me is methyl. AlHMe₂ arrives as a monomer. Such compounds can form dimers or chains, and the energies leave out what it takes to part those.", "surface": "Si(100)-(2×1), with one H on each dimer atom", "molecules": ["AlHMe₂, hydridodimethylaluminium (DMAH)", "H₂, hydrogen"], "series": [{"series": "on several surfaces: AlHMe₂ monomer binds at X–H and loses H as H₂", "what_changes": "the surface", "here": "Si(100)-(2×1), with one H on each dimer atom"}, {"series": "on Si(100)-(2×1), with one H on each dimer atom: a precursor of Al binds at Si–H and loses H as H₂", "what_changes": "the rest of the precursor", "here": "AlHMe₂ monomer"}], "method": {"slab": "The slab was cut from the bulk crystal, with 7 atomic layers and an H-capped back. The lowest 2 layers and their H are held. The cell has r²SCAN+rVV10's own lattice constants. This is the flat monohydride, whereas a wafer that was last cleaned in HF is rougher and richer in H. For this record DFT relaxed all but the 32 held atoms of the slab's 80 (Si₅₆H₂₄), in a periodic cell of 10.87 by 10.87 Å at 90° (1.18 nm²) that is 27.5 Å high. Any DFT that went into making the slab beforehand, as for its lattice constants, was done in our DFT code, another plane-wave PAW code.", "dft": "Plane-wave PAW DFT in VASP 6.6.1, with a cutoff of 500 eV, a 2×2 mesh of k-points shifted from Γ by 0.5 and 0.5 of a step, Gaussian smearing of 0.01 eV and a dipole correction. Each gas is one molecule in a box, at the same cutoff. The PAW datasets are VASP's Al, C_GW_new, H_GW and Si, whose projectors are applied in real space on slabs. Structures were converged on r²SCAN+rVV10's own forces, to 0.03 eV/Å unless a doubt says otherwise, by our optimiser, in which a learned potential only chooses the next point. Each energy is then a single point from a fresh start, with its total moment held at a whole number. Where a closed shell on a slab had orbitals that polarise easily, or a narrow gap, a start with opposed moments was tried too, and a triplet if that won, if the gap was narrow or, in r²SCAN+rVV10, if one atom had filled and empty levels close together. A molecule with a small gap was tried at other total moments. Other methods began from r²SCAN+rVV10's moments, and on a slab kept an open shell's total. The lowest state is given, and that search can miss a lower one. The values in HSE06-D3(BJ), rev-vdW-DF2 and RPBE are such single points on r²SCAN+rVV10's structures, and not those methods' own minima or saddles. RPBE has no dispersion term, so can put a state that dispersion binds, as it does a large adsorbed molecule, far too high. Short launches in RPBE start each run, seed its spins, and print the charges of r²SCAN+rVV10's orbitals, which they then hold still. Their energies and forces, of which VASP can warn, aren't used.", "search": "Paths were searched with the potential PET-MAD (PET-MAD-S 1.6, learned from r²SCAN without spin), with D3(BJ) added. From 1 choice of reacting atoms it relaxed 216 poses with the bonds half made, tried to climb from 28 of them to saddles, and drove the bonds from 20 other starts, and found 48 paths, repeats included. A second learned potential made 147 further searches for saddles and relaxed 200 poses of the adsorbed gas. 4 of the lowest paths were then tried in DFT. The record gives one that runs downhill from the gas if there is one, and otherwise the lowest, preferring those without side reactions. Each saddle has a negative curvature in DFT, and was followed down on both sides. A lower path, or another reaction altogether, may exist. Any barrier between the gas and the path's start wasn't searched for in DFT.", "clusters": "A value “on a cluster” is the slab's in HSE06-D3(BJ), plus the named method's less HSE06-D3(BJ)'s on C2H17AlSi4, which is cut from each structure around the reacting atoms, with H on its 8 cut bonds. A gas is its own cluster. Those runs are PySCF's, all-electron and scalar-relativistic (X2C), with density fitting and no counterpoise correction. The functionals are in x2c-TZVPPall with added diffuse functions, and the VV10 and rVV10 terms are evaluated on densities that were converged without them. CCSD(T) is on restricted Hartree–Fock orbitals in x2c-TZVPPall, with a frozen core, and without the empty natural orbitals that MP2 and HSE06 hardly fill. MP2 adds those orbitals and the step to x2c-QZVPPall with diffuse functions, without extrapolating. Whatever the cluster leaves out, such as most of a molecule's binding by dispersion, stays the hybrid's. As a test of the cut, the change from r²SCAN+rVV10 to HSE06-D3(BJ) in the barrier differs by 0.06 eV between cluster and slab, or 7% of that value. In six other cases, ωB97M-V's values on a cluster lay a mean 0.07 eV (6%) from its values on the whole slab in our DFT code, mostly binding more, and 0.19 eV (25%) for one adsorption.", "zero_point_terms": "They are harmonic, from the vibrations of 16 atoms at and around the reacting bonds, with all the others held. Each is for r²SCAN+rVV10's own states, and needn't suit a method whose value is between others. DFT's are from central differences of 0.03 Å, which soften the turning of an X–H, so that a free H₂'s or HF's reads up to about 200i cm⁻¹. "}, "known_errors": ["This sort of step hasn't been checked against measurements. Where 17 of our saddles' energies from the gas were set against experiments, mostly for small molecules on silicon and metals, r²SCAN+rVV10 was off by 0.38 eV on average (70% of their mean size), and too low in 16. On the same structures the error was 0.30 eV (55%) in rev-vdW-DF2, 0.28 eV (51%) in RPBE. These checks, and any counts of repeated searches, are from calculations in our DFT code, another code. On our DFT code's structures for 81 cases, VASP's barriers and energies differed from that code's by a mean 0.016 eV in r²SCAN+rVV10 (1.4% of their mean size), by 0.009 eV or less in HSE06-D3(BJ) and RPBE (under 1%), and by 0.031 eV in rev-vdW-DF2 (3%). In the 38 quickest of 64 cases that were repeated whole, r²SCAN+rVV10's values differed by a median 0.013 eV (1%). But three of those searches ended with another path or site, and had values up to fourfold, or 1.5 eV, apart.", "In 97 random steps of this kind, searched with one potential, a second search with twice the tries found a path more than 0.1 eV lower, or one with no barrier, in 16, where barriers averaged 0.9 eV. Three slower ones hadn't ended, and neither search can find a mechanism that wasn't among its routes.", "In our DFT code, a finer k-mesh moved barriers and reaction energies by under 0.01 eV on average (under 1%), and by 0.17 eV at most.", "Energies are electronic ones, extrapolated to no smearing, with no zero-point, thermal or entropy terms and no spin–orbit coupling. They hold for this slab and coverage, and the slab's size wasn't varied for this case."], "reacting_bonds": {"site_and_mechanism": "at a SiH bonded to three Si, with that group's own hydrogen", "bonds_to_form": ["H79–H82", "Al81–Si55"], "bonds_to_break": ["Si55–H79", "Al81–H82"]}, "outcome": "One saddle was found on the path.", "values": [{"quantity": "barrier", "definition": "The energy of the saddle less that of the adsorbed complex. The path itself starts 0.19 eV above the latter, and no barrier between those two was calculated.", "eV": {"r²SCAN+rVV10": 0.88, "CCSD(T) on a cluster": 1.26, "HSE06-D3(BJ)": 1.0, "rev-vdW-DF2": 0.89, "RPBE": 0.8, "ωB97M-V on a cluster": 1.31}, "agreement": "The slab's 3 methods with dispersion span 0.12 eV, or 14% of r²SCAN+rVV10's value.", "zero_point_term_to_add_eV": {"r²SCAN+rVV10": -0.04}}, {"quantity": "saddle's energy from the gas", "definition": "The energy of the saddle less that of the reactants apart. It's negative where the saddle lies below the gas's level.", "eV": {"r²SCAN+rVV10": 0.17, "CCSD(T) on a cluster": 0.45, "HSE06-D3(BJ)": 0.1, "rev-vdW-DF2": 0.18, "RPBE": 1.02, "ωB97M-V on a cluster": 0.46}, "agreement": "The slab's 3 methods with dispersion agree on the sign, and span 0.08 eV, or 47% of r²SCAN+rVV10's value. RPBE, without dispersion, has the same sign as r²SCAN+rVV10.", "zero_point_term_to_add_eV": {"r²SCAN+rVV10": 0.01}}, {"quantity": "reverse barrier", "definition": "The energy of the saddle less that of the path's end.", "eV": {"r²SCAN+rVV10": 0.76, "CCSD(T) on a cluster": 1.02, "HSE06-D3(BJ)": 0.83, "rev-vdW-DF2": 0.8, "RPBE": 1.01, "ωB97M-V on a cluster": 0.99}, "agreement": "The slab's 3 methods with dispersion span 0.07 eV, or 9% of r²SCAN+rVV10's value.", "zero_point_term_to_add_eV": {"r²SCAN+rVV10": 0.0}}, {"quantity": "largest rise", "definition": "Each method's own largest rise from one state to a later one, between the reactants and the products, among the states that it calculated. In r²SCAN+rVV10 it's from the adsorbed complex to the saddle.", "eV": {"r²SCAN+rVV10": 0.88, "CCSD(T) on a cluster": 1.26, "HSE06-D3(BJ)": 1.0, "rev-vdW-DF2": 0.89, "RPBE": 1.02, "ωB97M-V on a cluster": 1.31}, "agreement": "The slab's 3 methods with dispersion span 0.12 eV, or 14% of r²SCAN+rVV10's value.", "zero_point_term_to_add_eV": {"r²SCAN+rVV10": -0.04}}, {"quantity": "adsorption energy", "definition": "The energy of the adsorbed complex less that of the reactants apart. It's negative where the gas binds, before it reacts. Only places near the reacting sites were searched.", "eV": {"r²SCAN+rVV10": -0.71, "CCSD(T) on a cluster": -0.81, "HSE06-D3(BJ)": -0.9, "rev-vdW-DF2": -0.71, "RPBE": 0.22, "ωB97M-V on a cluster": -0.85}, "agreement": "The slab's 3 methods with dispersion agree on the sign, and span 0.19 eV, or 27% of r²SCAN+rVV10's value. RPBE, without dispersion, has the opposite sign to r²SCAN+rVV10.", "zero_point_term_to_add_eV": {"r²SCAN+rVV10": 0.05}}, {"quantity": "reaction energy", "definition": "The energy of the products apart less that of the reactants apart. It's negative where the step releases energy. The surface after was relaxed from this path's end, and may not be in its lowest form.", "eV": {"r²SCAN+rVV10": -0.48, "CCSD(T) on a cluster": -0.5, "HSE06-D3(BJ)": -0.6, "rev-vdW-DF2": -0.54, "RPBE": -0.01, "ωB97M-V on a cluster": -0.41}, "agreement": "The slab's 3 methods with dispersion agree on the sign, and span 0.12 eV, or 25% of r²SCAN+rVV10's value.", "zero_point_term_to_add_eV": {"r²SCAN+rVV10": -0.08}}, {"quantity": "reaction energy before anything leaves", "definition": "The energy of the path's end less that of the reactants apart.", "eV": {"r²SCAN+rVV10": -0.59, "CCSD(T) on a cluster": -0.58, "HSE06-D3(BJ)": -0.73, "rev-vdW-DF2": -0.62, "RPBE": 0.01, "ωB97M-V on a cluster": -0.53}, "agreement": "The slab's 3 methods with dispersion agree on the sign, and span 0.14 eV, or 24% of r²SCAN+rVV10's value.", "zero_point_term_to_add_eV": {"r²SCAN+rVV10": 0.01}}, {"quantity": "desorption energy of what leaves", "definition": "The energy of the products apart less that of the path's end. It includes the surface's relaxation afterwards, and no barrier to it was searched for.", "eV": {"r²SCAN+rVV10": 0.11, "CCSD(T) on a cluster": 0.08, "HSE06-D3(BJ)": 0.13, "rev-vdW-DF2": 0.08, "RPBE": -0.02, "ωB97M-V on a cluster": 0.12}, "agreement": "The slab's 3 methods with dispersion agree on the sign, and span 0.05 eV, or 45% of r²SCAN+rVV10's value.", "zero_point_term_to_add_eV": {"r²SCAN+rVV10": -0.09}}], "rate_constants": {"about": "log₁₀ of rates in s⁻¹ over one saddle at one site, by harmonic transition-state theory. Each takes its method's energies, and r²SCAN+rVV10's quantum vibrations of the atoms that the zero-point terms cover, with those under 50 cm⁻¹ raised to that. The spread is that of the methods with dispersion. It isn't the whole error, since tunnelling, other paths, anharmonic motion and the other atoms' entropy are left out. None is given where a barrier is too low for the theory, or from a molecule that the method binds by under 3kT. They haven't been checked against measurements, and aren't rates of growth or etching.", "tables": [{"of": "From the gas over the saddle. It's for a free site and an ideal gas at 1 Torr, and holds while adsorbed molecules mostly desorb again. None is given where they would mostly fill the site.", "rates": [{"celsius": 100, "log10_per_second": {"r²SCAN+rVV10": -2.0, "CCSD(T) on a cluster": -5.7, "HSE06-D3(BJ)": -1.1, "rev-vdW-DF2": -2.1, "RPBE": -13.5, "ωB97M-V on a cluster": -5.9}, "spread_in_decades": 4.8}, {"celsius": 200, "log10_per_second": {"r²SCAN+rVV10": -1.3, "CCSD(T) on a cluster": -4.3, "HSE06-D3(BJ)": -0.6, "rev-vdW-DF2": -1.4, "RPBE": -10.4, "ωB97M-V on a cluster": -4.4}, "spread_in_decades": 3.8}, {"celsius": 300, "log10_per_second": {"r²SCAN+rVV10": -0.9, "CCSD(T) on a cluster": -3.3, "HSE06-D3(BJ)": -0.3, "rev-vdW-DF2": -1.0, "RPBE": -8.4, "ωB97M-V on a cluster": -3.5}, "spread_in_decades": 3.2}, {"celsius": 400, "log10_per_second": {"r²SCAN+rVV10": -0.6, "CCSD(T) on a cluster": -2.7, "HSE06-D3(BJ)": -0.1, "rev-vdW-DF2": -0.7, "RPBE": -7.0, "ωB97M-V on a cluster": -2.8}, "spread_in_decades": 2.7}]}, {"of": "From the adsorbed complex over the saddle. The molecule can desorb instead, so this doesn't rank gases by how readily they react.", "rates": [{"celsius": 100, "log10_per_second": {"r²SCAN+rVV10": 1.1, "CCSD(T) on a cluster": -4.0, "HSE06-D3(BJ)": -0.6, "rev-vdW-DF2": 1.0, "RPBE": null, "ωB97M-V on a cluster": -4.7}, "spread_in_decades": 5.8}, {"celsius": 200, "log10_per_second": {"r²SCAN+rVV10": 3.6, "CCSD(T) on a cluster": -0.5, "HSE06-D3(BJ)": 2.2, "rev-vdW-DF2": 3.5, "RPBE": null, "ωB97M-V on a cluster": -1.0}, "spread_in_decades": 4.6}, {"celsius": 300, "log10_per_second": {"r²SCAN+rVV10": 5.2, "CCSD(T) on a cluster": 1.8, "HSE06-D3(BJ)": 4.1, "rev-vdW-DF2": 5.1, "RPBE": null, "ωB97M-V on a cluster": 1.4}, "spread_in_decades": 3.8}, {"celsius": 400, "log10_per_second": {"r²SCAN+rVV10": 6.3, "CCSD(T) on a cluster": 3.4, "HSE06-D3(BJ)": 5.3, "rev-vdW-DF2": 6.2, "RPBE": null, "ωB97M-V on a cluster": 3.1}, "spread_in_decades": 3.2}]}]}, "notes": ["A separate search over sites and conformers found no product of this equation alone that lies more than 0.05 eV below this path's.", "HSE06-D3(BJ)'s exact exchange is on VASP's coarser grid (PRECFOCK = Fast). "], "states": {"about": "All of these are r²SCAN+rVV10's, unless a key names another method. An atom's number is its place in the cell, and a bonded neighbour is any atom within about 1.3 times the sum of the covalent radii, which at a saddle can be a mere contact. Energies count from the surface before the step, with any arriving gas far away. An imaginary wavenumber is from DFT's curvature along a direction that the optimiser's model gave, so its size is roughly a lower limit. Stiff vibrations are the harmonic ones above 1300 cm⁻¹, of the atoms around the reacting bonds alone. A slab's gap and edges are those of the whole thin slab at its k-points, surface states and underside included, so they aren't the material's own. Those points omit Γ, so they can overstate even the slab's gap, and serve only to compare states. Where a molecule has no bound empty level, its LUMO is a state of its box. The dipole is the whole cell's, and is positive where its positive end is on top. Bader's charges are left out where their basins were doubtful, and on a slab with covalent bonds between like atoms, where their signs can mislead. Hirshfeld's are on another scale, and are usually several times smaller. ", "in_order": [{"state": "the surface before the step", "is": "a minimum", "lengths_Å": {"Si55–H79": 1.49}, "stiff_vibrations_per_cm": [2153, 2159], "bonded_neighbours_Å": {"Si55": "H79 1.49, Si47 2.35, Si42 2.36, Si54 2.41", "H79": "Si55 1.49"}, "hirshfeld_charges_e": {"Si55": 0.07, "H79": -0.07}, "gap_eV": {"r²SCAN+rVV10": 1.69, "HSE06-D3(BJ)": 2.12}, "band_edges_from_the_vacuum_eV": {"r²SCAN+rVV10": {"highest_filled": -5.25, "lowest_empty": -3.56}, "HSE06-D3(BJ)": {"highest_filled": -5.5, "lowest_empty": -3.38}}, "dipole_e_Å": 0.04}, {"state": "the arriving gas", "is": "a molecule of AlC₂H₇", "lengths_Å": {"Al81–H82": 1.59}, "bonded_neighbours_Å": {"Al81": "H82 1.59, C83 1.95, C87 1.95", "H82": "Al81 1.59"}, "hirshfeld_charges_e": {"Al81": 0.55, "H82": -0.18}, "homo_lumo_gap_eV": {"r²SCAN+rVV10": 5.48, "HSE06-D3(BJ)": 6.14}}, {"state": "the adsorbed complex", "is": "a minimum off the path, the lowest that was found with the gas whole, which may lie at another site", "energy_eV": -0.71, "lengths_Å": {"Al81–H82": 1.61, "Al81–H76": 2.18, "Al81–H79": 2.2}, "bonded_neighbours_Å": {"H76": "Si52 1.52", "H79": "Si55 1.52", "Al81": "H82 1.61, C87 1.96, C83 1.96", "H82": "Al81 1.61"}, "hirshfeld_charges_e": {"H76": -0.06, "H79": -0.06, "Al81": 0.38, "H82": -0.15}, "gap_eV": {"r²SCAN+rVV10": 1.67, "HSE06-D3(BJ)": 2.11}, "dipole_e_Å": 0.02}, {"state": "the path's start", "is": "a minimum", "energy_eV": -0.52, "lengths_Å": {"H79–H82": 2.5, "Al81–Si55": 3.39, "Si55–H79": 1.52, "Al81–H82": 1.6}, "other_bonds_since_the_reactants": "H79–Al81 formed"}, {"state": "the saddle", "is": "a saddle", "energy_eV": 0.17, "lengths_Å": {"H79–H82": 1.15, "Al81–Si55": 2.7, "Si55–H79": 1.84, "Al81–H82": 1.7}, "angles_deg": {"Si55–H79–H82": 168, "Al81–H82–H79": 71, "H79–Si55–Al81": 39, "H82–Al81–Si55": 82}, "imaginary_wavenumber_per_cm": 968, "bonded_neighbours_Å": {"Si55": "H79 1.84, Si47 2.36, Si42 2.36, Si54 2.42, Al81 2.70", "H79": "Al81 1.72, Si55 1.84", "Al81": "H82 1.70, H79 1.72, C87 1.95, C83 1.95, Si55 2.70", "H82": "Al81 1.70"}, "hirshfeld_charges_e": {"Si55": 0.01, "H79": -0.01, "Al81": 0.4, "H82": -0.08}, "gap_eV": {"r²SCAN+rVV10": 1.69, "HSE06-D3(BJ)": 2.12}, "dipole_e_Å": 0.1}, {"state": "the path's end", "is": "a minimum", "energy_eV": -0.59, "lengths_Å": {"H79–H82": 0.76, "Al81–Si55": 2.47, "Si55–H79": 3.21, "Al81–H82": 2.33}, "bonded_neighbours_Å": {"Si55": "Si42 2.36, Si47 2.36, Si54 2.42, Al81 2.47", "H79": "H82 0.76", "Al81": "C87 1.95, C83 1.95, Si55 2.47", "H82": "H79 0.76"}, "hirshfeld_charges_e": {"Si55": -0.06, "H79": 0.03, "Al81": 0.41, "H82": 0.04}, "gap_eV": {"r²SCAN+rVV10": 1.69, "HSE06-D3(BJ)": 2.12}, "dipole_e_Å": 0.31}, {"state": "the surface after the step", "is": "a minimum", "lengths_Å": {"Al81–Si55": 2.46}, "bonded_neighbours_Å": {"Si55": "Si42 2.36, Si47 2.36, Si54 2.43, Al81 2.46", "Al81": "C87 1.95, C83 1.95, Si55 2.46"}, "hirshfeld_charges_e": {"Si55": -0.06, "Al81": 0.46}, "gap_eV": {"r²SCAN+rVV10": 1.69, "HSE06-D3(BJ)": 2.12}, "band_edges_from_the_vacuum_eV": {"r²SCAN+rVV10": {"highest_filled": -4.99, "lowest_empty": -3.31}, "HSE06-D3(BJ)": {"highest_filled": -5.23, "lowest_empty": -3.11}}, "dipole_e_Å": 0.21}, {"state": "the leaving gas", "is": "a molecule of H₂", "lengths_Å": {"H79–H82": 0.74}, "stiff_vibrations_per_cm": [4380], "bonded_neighbours_Å": {"H79": "H82 0.74", "H82": "H79 0.74"}, "hirshfeld_charges_e": {"H79": 0.0, "H82": 0.0}, "homo_lumo_gap_eV": {"r²SCAN+rVV10": 10.86, "HSE06-D3(BJ)": 11.46}}]}, "structures": {"about": "Positions in Å of the reacting groups and the atoms that hold them, with the vacuum along +z. The slab is periodic in its plane, so two bonded atoms may be printed a cell apart. The minima and saddles are r²SCAN+rVV10's.", "the path's start": "Si42 6.86 9.43 13.73; Si47 9.60 12.17 13.73; Si54 10.39 8.63 14.92; Si55 8.70 10.33 14.88; H79 8.40 10.62 16.34; Al81 7.45 11.58 17.78; H82 8.30 10.74 18.83; C83 5.62 11.00 17.34; H84 5.41 9.98 17.67; H85 5.41 11.05 16.27; H86 4.89 11.66 17.82; C87 8.02 13.41 17.34; H88 7.36 14.14 17.82; H89 9.04 13.62 17.68; H90 7.99 13.62 16.26", "the saddle": "Si42 6.88 9.43 13.73; Si47 9.59 12.15 13.73; Si54 10.36 8.67 14.93; Si55 8.65 10.38 14.97; H79 8.69 10.31 16.81; Al81 7.51 11.52 17.14; H82 8.54 10.44 17.95; C83 5.67 10.87 17.20; H84 5.60 9.87 17.62; H85 5.20 10.85 16.21; H86 5.07 11.54 17.83; C87 8.19 13.34 17.29; H88 7.51 13.93 17.92; H89 9.18 13.38 17.73; H90 8.24 13.85 16.32", "the path's end": "Si42 6.89 9.44 13.71; Si47 9.58 12.14 13.71; Si54 10.33 8.70 14.95; Si55 8.61 10.41 15.01; H79 9.00 9.95 18.16; Al81 7.62 11.40 17.05; H82 8.71 10.27 18.78; C83 5.90 10.72 17.66; H84 5.95 9.69 18.04; H85 5.17 10.70 16.84; H86 5.48 11.35 18.45; C87 8.34 13.09 17.70; H88 7.74 13.49 18.53; H89 9.38 13.02 18.05; H90 8.34 13.85 16.91"}, "run_times": ["search for the step's paths with the learned potential PET-MAD and D3(BJ) (90 atoms): 3,627 s on 16 vCPUs (AMD EPYC).", "first guesses at the step's saddles with the learned potential PET-MAD and D3(BJ) (90 atoms): 306 s on 16 vCPUs (AMD EPYC).", "searches for saddles and their ends with a learned potential, and not DFT, 3 runs (90 atoms): 18 to 116 s each on one shared H100.", "relaxations with a learned potential, and not DFT, 2 runs (88 to 90 atoms): 25 to 26 s each on one shared H100.", "checks of the proposed structures with the learned potential PET-MAD and D3(BJ), 2 runs (90 atoms): 50 to 112 s each on 8 vCPUs (AMD EPYC).", "search for the lowest product with the learned potential PET-MAD and D3(BJ) (90 atoms): 229 s on 16 vCPUs (Intel Xeon).", "single points of a molecule or a capped cluster in HSE06-D3(BJ), ωB97M-V, r²SCAN+rVV10, in a triple-zeta basis, in PySCF, 7 runs (2 to 24 atoms): 4 to 174 s each on 8 vCPUs (AMD EPYC, Intel Xeon).", "CCSD(T) of a molecule or a capped cluster in a triple-zeta basis, with MP2 in a quadruple-zeta one, in PySCF, 3 runs (2 to 14 atoms): 4 to 60 s each on 8 vCPUs (AMD EPYC, Intel Xeon).", "CCSD(T) of a molecule or a capped cluster in a triple-zeta basis, with MP2 in a quadruple-zeta one, in PySCF, 4 runs (22 to 24 atoms): 276 to 728 s each on 16 vCPUs (AMD EPYC, Intel Xeon)."]}